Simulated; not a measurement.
{"formula": "MgRuPdSn", "space_group": "F-43m", "property": "orbital make-up of the electronic states", "method": {"name": "r²SCAN, with Löwdin's projections of the states", "program": "our DFT code", "known_error": "In our tests on 61 crystals, our DFT code and VASP agreed within 0.05 eV on a centre and 1 point on a share nine times in ten, but another choice of orbitals often changes a share by 10 to 60% of itself, and typically moves a centre by 0.1 eV, or by 0.3 for an early metal's d and 0.7 for a metal's p."}, "notes": ["Our DFT code projects the states on free atoms' orbitals, made orthogonal by Löwdin's method, and our own script averages over energy, so counts and shares are approximate.", "A shell's centre is the mean energy of the middle 80% of its filled states, over all its element's atoms, and its marks are the means around their 10% and 90% points. Its count includes its share of the bonds, so a formally empty shell has one too.", "Energies are from the Fermi level, and states are counted down to −12 eV, or −17 for Sn 5s and Sn 5p. A shell may have gaps between its marks, so its centre is a mean and needn't be a level. Weight in a distant band can pull a mark far out, and the centre too.", "Densities of states are of both spins, and are converged to about 5%, except beside narrow peaks and in dips. Those at the Fermi level are averaged over about 0.1 eV, so beside a steep edge they take in its tail.", "The rest of the states lies in shells that aren't named, such as most elements' outer s, or in no orbital, as between the atoms. Most metals' empty p shells aren't projected on, so their neighbours' counts and shares take in part of that weight.", "These states are calculated without spin–orbit coupling, which would split Sn 5p."], "structure": {"cell": {"a": 6.34}, "sites": [["Mg", "4a", 0, 0, 0], ["Ru", "4c", 0.25, 0.25, 0.25], ["Pd", "4d", 0.75, 0.75, 0.75], ["Sn", "4b", 0.5, 0.5, 0.5]], "relaxed_in": "r²SCAN", "starting_structure": "a calculated one from the Alexandria database"}, "values": {"filled_shells": {"Ru 4d": {"electrons_per_atom": 7.9, "centre_eV": -2.1, "lower_mark_eV": -4.6, "upper_mark_eV": -0.9}, "Pd 4d": {"electrons_per_atom": 9.4, "centre_eV": -3.97, "lower_mark_eV": -5.3, "upper_mark_eV": -2.3}, "Sn 5s": {"electrons_per_atom": 1.3, "centre_eV": -8.8, "lower_mark_eV": -10.0, "upper_mark_eV": -4.2}, "Sn 5p": {"electrons_per_atom": 2.9, "centre_eV": -4.27, "lower_mark_eV": -6.2, "upper_mark_eV": -1.7}}, "states_at_the_fermi_level_per_eV_per_atom": 0.41, "mean_states_per_eV_per_atom_in_ranges_from_the_fermi_level": {"−1.5 to 0 eV": 0.53, "−0.3 to 0 eV": 0.34, "0 to 0.3 eV": 0.5, "0 to 1.5 eV": 0.46}, "shares_at_the_fermi_level_percent": {"Ru 4d": 51, "Sn 5p": 18, "Pd 4d": 16, "Sn 5s": 1, "the rest": 13}, "states_at_the_fermi_level_per_eV_per_atom_of_its_element": {"Ru 4d": 0.83, "Pd 4d": 0.26, "Sn 5s": 0.024, "Sn 5p": 0.29}}, "ground_state": {"method": "r²SCAN", "program": "our DFT code", "energy_above_hull_meV_per_atom": 38, "magnetic_order": "none"}, "notes_on_the_results": {"notes": ["Within 1.5 eV of the Fermi level the density of states, per eV and atom and averaged over about 0.1 eV, is highest (1.30) at the lower end of that range. Within 1.5 eV of the Fermi level it is lowest (0.19) at −0.35 eV."]}, "run_times": {"this_property": ["Our DFT code, r²SCAN single point with density of states (4 atoms, 10×10×10 k-mesh, 18×18×18 k-mesh for the density of states): 19 s on 4 vCPUs (AMD EPYC)."]}}